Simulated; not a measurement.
{"formula": "Ca3IrO6", "space_group": "R-3", "property": "vacancy", "of": {"defect": "Ir vacancy", "site": ["Ir", "3a", 0, 0, 0], "charge": 0}, "method": {"name": "r²SCAN supercell, relaxed in a fixed cell", "program": "dft", "known_error": "In 25 pure metals the vacancy's energy was 0.3 eV from the measured one on average and up to 1.1 eV off, and five vacancies other than O's in compounds with a gap were 0.2 to 1.1 eV too low; no alloy or metallic compound was checked, and of magnetic compounds only two oxides, whose O vacancies were 0.3 and 0.9 eV too high."}, "notes": ["It is in a ferrimagnetic supercell of 80 atoms that repeats every 10.9 Å.", "In the compound the chemical potential of Ir is at most its element's, and wherever it is lower, the vacancy costs less by as much.", "Only the neutral defect was calculated, though in a crystal with a gap a charged one may cost less.", "An element's sites are numbered in the order in which the structure lists them.", "The values leave out spin–orbit coupling.", "The remaining notes are on the crystal's structure and ground state.", "With spin–orbit coupling a gap in r²SCAN is usually too narrow, so it needn't be nearer the real one than the gap without.", "The magnetic orders were compared without spin–orbit coupling, which is strong on Ir, and can change which is lowest.", "r²SCAN can choose the wrong magnetic order, or give one to a crystal that really has none."], "caution": "The crystal's structure or ground state is in some doubt; see the notes after the results.", "structure": {"cell": {"a": 9.363, "c": 10.912}, "sites": [["Ca", "18f", 0.042, 0.2697, 0.204], ["Ir", "3a", 0, 0, 0], ["Ir", "3b", 0, 0, 0.5], ["O", "18f", 0.027, 0.1786, 0.8956], ["O", "18f", 0.027, 0.1861, 0.4034]], "relaxed_in": "r²SCAN", "starting_structure": "a calculated one from the Open Quantum Materials Database"}, "values": {"formation_energy_with_its_atom_put_in_its_element_eV": 9.5, "the_same_with_no_atom_moved_eV": 12.61, "element_as": "fcc Ir (space group Fm-3m)", "change_of_net_moment_muB": 3.0}, "ground_state": {"method": "r²SCAN", "program": "dft", "energy_above_hull_meV_per_atom": 0, "magnetic_order": "ferrimagnetic"}, "notes_on_the_results": {"notes": ["Of the sites that DFT relaxed, the cheapest is Ir1.", "Relaxing moves the nearest atoms: 6 O by between 0.32 Å inwards and 0.23 Å outwards. That counts only the distance from the site, and the whole move is up to 1.01 Å. The distances that shorten by 0.4 Å or more, to under 3.6 Å, are 2 Ca–O from 3.46 to 2.33 Å, 1 Ca–Ca from 5.04 to 3.43 Å, 1 Ca–Ca from 3.93 to 3.52 Å, 2 O–O from 2.70 to 1.33 Å, 2 Ca–O from 3.58 to 3.05 Å, 2 Ca–O from 4.06 to 3.21 Å and 6 more, which may include new bonds. Further out, 2 Ca move by 0.8 to 0.9 Å.", "The crystal's gap in r²SCAN is 1.04 eV, and the vacancy leaves no level deep in it, and no free electrons or holes. Its empty levels lie down to about 0.2 eV under the conduction band, and its filled levels lie up to about 0.2 eV above the valence band.", "A learned potential (PET-OMat) gave DFT its first guess. It also pushed the atoms around this vacancy to look for other minima, and the lowest that it reached in that way led DFT to a higher form. Five further starting structures for DFT, on one of the sites, had a new bond or two between the vacancy's anions. One of those gave the lowest form. Such a starting structure might lower another site too. Also relaxed: Ir1 from a pushed guess, 0.74 eV higher (its largest move is O's 1.46 Å and its shortest new contact is O–O at 1.34 Å); Ir1 from a starting structure with bonded anions, 0.76 eV higher (its largest move is O's 1.40 Å and its shortest new contact is O–O at 1.33 Å); Ir1 from a starting structure with bonded anions, 0.85 eV higher (its largest move is O's 0.91 Å and its shortest new contact is O–O at 1.33 Å); Ir1 from a starting structure with bonded anions, 0.93 eV higher; Ir1 from the undistorted crystal, 2.18 eV higher; Ir1 from a starting structure with bonded anions, 2.36 eV higher. A further site was relaxed only with that potential, which can't rule out Ir2.", "The remaining notes are on the crystal's structure and ground state.", "Its opposed Ir moments are equal, as in an antiferromagnet, and it counts as ferrimagnetic only because no symmetry relates their sites.", "Without a U, the gap in r²SCAN of a compound with moments on an open d shell can be several times too narrow."]}, "run_times": {"this_property": ["The learned potential PET-OMat, relaxations of a supercell with a vacancy (79 atoms, 2 defect positions): 95 s on 16 vCPUs (AMD EPYC).", "r²SCAN relaxation in a fixed cell, 8 runs (4 k-points, spin-polarised): from 38 s (79 atoms, 9 steps) to 2.3 min (79 atoms, 13 steps) on 16 vCPUs (AMD EPYC), summing to 13 min.", "r²SCAN single point, 5 runs (spin-polarised): from 13 s (20 atoms, 108 k-points) to 3.3 min (79 atoms, 3×3×3 k-mesh) on 16 vCPUs (AMD EPYC), summing to 6.4 min.", "r²SCAN single point (20 atoms, 16 k-points, spin-polarised): 10 s on 4 vCPUs (AMD EPYC).", "Together these used 5.6 vCPU-hours.", "Its runs, timed or not, include those on the perfect crystal, but not any shared ones behind its element's energy."]}}